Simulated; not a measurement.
{"material": "HfSi₂ on 4H-SiC(000-1)", "family": "contacts to silicon carbide", "design": {"semiconductor": "4H-SiC", "face": "(000-1)", "contact": "HfSi2"}, "name": "HfSi₂ on 4H-SiC(000-1)", "semiconductor": "4H-SiC", "semiconductor_face": "(000-1)", "contact": "HfSi2", "contact_structure": "C49", "contact_space_group": "Cmcm", "spin": "none, so any magnetic order is left out", "terminating_element": null, "segregated_element": null, "method": "Periodic cells of alternating semiconductor and contact, each with two interfaces and its own orientation of the contact, which takes the strain. The learned potential PET-MAD chose each cell's endings and arrangement. Our DFT code then relaxed all but the semiconductor's middle in r²SCAN (PAW, 480 eV). A barrier joins r²SCAN's Fermi level to the bulk's HSE06 band edges through the electrostatic potential in that middle, with spin–orbit coupling in the valence edge. It is the named face's, and the interface energy is the mean of that face's and the opposite one's. The interface energy is against the bulk semiconductor and the strained contact, whose strain energy is the learned potential's, at the chemical potentials given, which are in the middle of any range that is left free, and against the pure element for any added atoms. That with no reservoir has each cell at the potentials that favour it least, of those that the two crystals allow. A relaxation has settled once its forces are under 0.12 eV/Å and the next step promises under 0.03 eV, or once they are under 0.35 eV/Å and two steps have gained under 0.03 eV.", "check_against_measurements": {"summary": "This method failed its comparison with measurements on such contacts. Against 8 published barriers of cleanly laid or reacted contacts on bare 6H-SiC, it was 0.39 eV off (root mean square), and 0.18 eV too high on average. Seven more, on oxygen-covered 3C-SiC, were 0.71 eV too low. Over all 15, the difference between two contacts was 0.51 eV off, which is worse than the 0.41 eV of predicting none, and had the right sign in only 12 of 23 pairs that differ by 0.2 eV or more. Most compounds, and interface energies, are unchecked. The calculated gaps are 0.11 to 0.14 eV under the measured ones in Hara's thesis (Kyoto University). So these values are this method's, and aren't known to be a real contact's.", "properties": {}}, "notes": ["with one cell, the barrier is that of the arrangement found, and another search could give a different one", "on this polar face the barrier is rough, as the potential's slope in the semiconductor's middle is followed in a straight line to the face", "every interface is clean and at 0 K; the search lets the outer 3 to 4 Å of each crystal mix, which for a reactive metal can take up most or all of the contact, as that may be only 11 Å thick", "the search is short and can miss the lowest arrangement, and the barriers have no image lowering or band bending", "the k-mesh is shifted to leave out the zone's centre, so states at a band's very edge aren't sampled; a negative barrier means that the Fermi level lies in the band, and its size is rough", "VASP supplied the band edges' small steps from the k-mesh to the true extrema, and the spin–orbit shift", "the search could add or remove outer atoms, so the element that meets the contact needn't be the one that usually ends this face"], "electron_barrier_eV": 1.69, "hole_barrier_eV": 1.45, "hse06_band_gap_eV": 3.14, "interface_energy_J_per_m2": 1.69, "interface_energy_with_no_reservoir_J_per_m2": 2.11, "values_are": "means over the cells", "cells_without_a_result": 0, "barrier_standard_error_eV": 0.27, "barrier_standard_error_is": "from the 0.27 eV by which such a contact's cells usually scatter", "chemical_potentials_against_the_elements_eV": {"Si": -0.36, "C": -0.36, "Hf": -0.98}, "cells": [{"contact_face": "(010)", "contact_strains_percent": [3.2, -0.7], "area_angstrom2": 41.0, "formula": "C45Hf18Si75", "electron_barrier_eV": 1.69, "hole_barrier_eV": 1.45, "interface_energy_J_per_m2": 1.69, "rough_electron_barrier_at_the_opposite_face_eV": 0.97, "k_mesh": [6, 4, 1], "largest_force_eV_per_angstrom": 0.118, "relaxation_settled": true, "thickest_mixed_layer_angstrom": 0.0, "contact_atoms": 48, "contact_atoms_over_3.6_angstrom_from_the_semiconductors": 36, "structure_from_the_learned_potential": {"lattice_angstrom": [[4.614, 2.664, 0.0], [-6.152, 5.327, 0.0], [-3.304, 1.211, 42.273]], "species": ["Hf", "Hf", "Hf", "Si", "Si", "Si", "Si", "Si", "Hf", "Si", "Hf", "Hf", "Si", "Si", "Si", "Si", "Si", "C", "C", "C", "C", "C", "Si", "Si", "Si", "Si", "Si", "C", "C", "C", "C", "C", "Si", "Si", "Si", "Si", "Si", "C", "C", "C", "C", "C", "Si", "Si", "Si", "Si", "Si", "C", "C", "C", "C", "C", "Si", "Si", "Si", "Si", "Si", "C", "C", "C", "C", "C", "Si", "Si", "Si", "Si", "Si", "C", "C", "C", "C", "C", "Si", "Si", "Si", "Si", "Si", "C", "C", "C", "C", "C", "Si", "Si", "Si", "Si", "Si", "C", "C", "C", "C", "C", "Si", "Si", "Si", "Si", "Si", "C", "C", "C", "C", "C", "Hf", "Hf", "Hf", "Si", "Si", "Si", "Si", "Si", "Si", "Hf", "Hf", "Hf", "Si", "Si", "Si", "Si", "Si", "Si", "Hf", "Hf", "Hf", "Si", "Si", "Si", "Si", "Si", "Si", "Hf", "Hf", "Hf", "Si", "Si", "Si", "Si", "Si", "Si"], "cartesian_positions_angstrom": [[-1.213, 2.497, -15.573], [-0.191, 6.024, -15.539], [2.338, 1.575, -15.534], [-2.512, 4.721, -14.789], [-0.008, 0.226, -14.762], [1.161, 3.793, -14.665], [-0.701, 4.266, -13.286], [-4.252, 5.274, -13.202], [0.202, 1.904, -12.7], [2.534, 3.169, -12.651], [-3.006, 3.053, -12.597], [-1.805, 6.49, -12.576], [-3.1, 5.334, -10.434], [-0.014, 5.312, -10.427], [-1.462, 2.599, -10.372], [-0.015, 0.104, -10.369], [1.548, 2.672, -10.337], [-3.056, 3.54, -9.868], [-1.542, 6.246, -9.862], [0.004, 3.57, -9.739], [-4.594, 6.214, -9.735], [3.065, 3.546, -9.665], [-3.072, 3.546, -7.913], [-1.545, 6.228, -7.91], [0.003, 3.56, -7.854], [-4.606, 6.218, -7.851], [3.071, 3.552, -7.811], [-1.549, 4.452, -7.287], [-4.612, 4.429, -7.286], [1.532, 4.456, -7.242], [-3.068, 7.096, -7.24], [0.007, 1.782, -7.235], [0.005, 1.78, -5.341], [-4.613, 4.434, -5.364], [-3.071, 7.1, -5.344], [1.536, 4.448, -5.346], [-1.544, 4.444, -5.365], [1.54, 0.883, -4.726], [-3.076, 3.557, -4.727], [-1.534, 6.214, -4.727], [3.076, 3.553, -4.723], [-0.004, 3.559, -4.726], [1.538, 0.888, -2.832], [-3.076, 3.552, -2.832], [-1.538, 6.215, -2.832], [3.076, 3.552, -2.832], [0.0, 3.552, -2.832], [-3.076, 5.327, -2.209], [-1.538, 2.664, -2.209], [0.0, 5.327, -2.209], [0.0, 0.0, -2.209], [1.538, 2.664, -2.209], [-3.076, 5.327, -0.315], [-1.538, 2.664, -0.315], [0.0, 5.327, -0.315], [0.0, 0.0, -0.315], [1.538, 2.664, -0.315], [1.538, 0.888, 0.315], [-3.076, 3.552, 0.315], [-1.538, 6.215, 0.315], [3.076, 3.552, 0.315], [0.0, 3.552, 0.315], [1.538, 0.888, 2.203], [-3.076, 3.552, 2.203], [-1.538, 6.215, 2.203], [3.076, 3.552, 2.203], [0.0, 3.552, 2.203], [0.0, 1.776, 2.826], [-4.614, 4.44, 2.826], [-3.076, 7.103, 2.826], [1.538, 4.44, 2.826], [-1.538, 4.44, 2.826], [0.002, 1.774, 4.725], [-4.617, 4.441, 4.723], [-3.076, 7.099, 4.722], [1.539, 4.439, 4.722], [-1.538, 4.441, 4.725], [1.54, 0.886, 5.362], [-3.08, 3.554, 5.348], [-1.539, 6.217, 5.359], [3.077, 3.545, 5.348], [0.001, 3.551, 5.352], [-3.088, 3.556, 7.235], [3.08, 3.533, 7.235], [-0.003, 3.546, 7.241], [-1.538, 6.223, 7.256], [-4.605, 6.212, 7.262], [-1.559, 2.646, 7.813], [-0.008, 5.325, 7.862], [1.54, 2.664, 7.868], [-3.06, 5.321, 7.886], [0.009, 0.009, 7.89], [-1.602, 2.624, 9.675], [-0.036, 5.27, 9.762], [1.493, 2.681, 9.779], [-3.029, 5.311, 9.808], [0.048, 0.047, 9.816], [-0.094, 3.498, 10.334], [-4.53, 6.235, 10.423], [-3.095, 3.505, 10.422], [3.07, 3.558, 10.44], [-1.513, 6.271, 10.461], [2.854, 1.925, 12.199], [-1.087, 2.763, 12.308], [0.102, 6.423, 12.317], [1.277, 4.059, 13.05], [0.422, 0.679, 13.069], [-2.187, 5.027, 13.135], [3.145, 3.669, 14.545], [-4.014, 5.468, 14.612], [-0.415, 4.581, 14.642], [0.848, 2.351, 15.349], [-1.721, 6.801, 15.352], [-2.726, 3.238, 15.352], [-2.222, 5.022, 17.438], [1.366, 4.129, 17.438], [0.342, 0.584, 17.439], [-0.944, 2.802, 17.442], [2.648, 1.914, 17.444], [0.085, 6.354, 17.436], [-0.428, 4.574, 19.527], [3.16, 3.686, 19.53], [-4.016, 5.462, 19.528], [-2.736, 3.242, 20.271], [0.853, 2.355, 20.272], [-1.708, 6.795, 20.27], [-0.94, 2.798, 21.811], [2.651, 1.913, 21.809], [0.087, 6.351, 21.814], [1.366, 4.129, 22.549], [0.345, 0.58, 22.546], [-2.22, 5.02, 22.539], [-2.731, 3.248, 24.639], [0.852, 2.353, 24.642], [-1.703, 6.798, 24.643], [3.161, 3.691, 24.639], [-4.002, 5.475, 24.638], [-0.433, 4.573, 24.637]]}, "structure_relaxed_in_r2scan": {"lattice_angstrom": [[4.614, 2.664, 0.0], [-6.152, 5.327, 0.0], [-3.329, 1.19, 42.456]], "species": ["Hf", "Hf", "Hf", "Si", "Si", "Si", "Si", "Si", "Hf", "Si", "Hf", "Hf", "Si", "Si", "Si", "Si", "Si", "C", "C", "C", "C", "C", "Si", "Si", "Si", "Si", "Si", "C", "C", "C", "C", "C", "Si", "Si", "Si", "Si", "Si", "C", "C", "C", "C", "C", "Si", "Si", "Si", "Si", "Si", "C", "C", "C", "C", "C", "Si", "Si", "Si", "Si", "Si", "C", "C", "C", "C", "C", "Si", "Si", "Si", "Si", "Si", "C", "C", "C", "C", "C", "Si", "Si", "Si", "Si", "Si", "C", "C", "C", "C", "C", "Si", "Si", "Si", "Si", "Si", "C", "C", "C", "C", "C", "Si", "Si", "Si", "Si", "Si", "C", "C", "C", "C", "C", "Hf", "Hf", "Hf", "Si", "Si", "Si", "Si", "Si", "Si", "Hf", "Hf", "Hf", "Si", "Si", "Si", "Si", "Si", "Si", "Hf", "Hf", "Hf", "Si", "Si", "Si", "Si", "Si", "Si", "Hf", "Hf", "Hf", "Si", "Si", "Si", "Si", "Si", "Si"], "cartesian_positions_angstrom": [[-1.239, 2.512, -15.616], [-0.218, 6.056, -15.601], [2.341, 1.606, -15.633], [-2.522, 4.728, -14.803], [0.002, 0.266, -14.806], [1.106, 3.84, -14.838], [-0.667, 4.304, -13.291], [-4.273, 5.238, -13.267], [0.472, 2.036, -12.753], [2.789, 3.325, -13.121], [-2.983, 3.033, -12.62], [-1.896, 6.494, -12.606], [-3.115, 5.325, -10.419], [-0.021, 5.297, -10.419], [-1.425, 2.595, -10.402], [0.002, 0.137, -10.413], [1.538, 2.671, -10.394], [-3.049, 3.527, -9.875], [-1.544, 6.252, -9.878], [0.006, 3.58, -9.697], [-4.586, 6.212, -9.703], [3.067, 3.543, -9.694], [-3.066, 3.532, -7.91], [-1.548, 6.228, -7.914], [-0.001, 3.563, -7.841], [-4.603, 6.21, -7.847], [3.076, 3.549, -7.84], [-1.555, 4.453, -7.274], [-4.609, 4.416, -7.278], [1.541, 4.447, -7.235], [-3.066, 7.098, -7.236], [0.006, 1.778, -7.233], [0.0, 1.776, -5.344], [-4.614, 4.426, -5.362], [-3.072, 7.1, -5.345], [1.538, 4.444, -5.344], [-1.55, 4.446, -5.361], [1.539, 0.878, -4.728], [-3.076, 3.553, -4.722], [-1.538, 6.214, -4.723], [3.074, 3.55, -4.719], [-0.007, 3.557, -4.728], [1.538, 0.888, -2.832], [-3.076, 3.552, -2.832], [-1.538, 6.215, -2.832], [3.076, 3.552, -2.832], [0.0, 3.552, -2.832], [-3.076, 5.327, -2.209], [-1.538, 2.664, -2.209], [0.0, 5.327, -2.209], [0.0, 0.0, -2.209], [1.538, 2.664, -2.209], [-3.076, 5.327, -0.315], [-1.538, 2.664, -0.315], [0.0, 5.327, -0.315], [0.0, 0.0, -0.315], [1.538, 2.664, -0.315], [1.538, 0.888, 0.315], [-3.076, 3.552, 0.315], [-1.538, 6.215, 0.315], [3.076, 3.552, 0.315], [0.0, 3.552, 0.315], [1.538, 0.888, 2.203], [-3.076, 3.552, 2.203], [-1.538, 6.215, 2.203], [3.076, 3.552, 2.203], [0.0, 3.552, 2.203], [0.0, 1.776, 2.826], [-4.614, 4.44, 2.826], [-3.076, 7.103, 2.826], [1.538, 4.44, 2.826], [-1.538, 4.44, 2.826], [-0.0, 1.772, 4.725], [-4.62, 4.445, 4.724], [-3.075, 7.099, 4.722], [1.538, 4.44, 4.723], [-1.537, 4.438, 4.724], [1.541, 0.89, 5.362], [-3.082, 3.557, 5.345], [-1.54, 6.215, 5.357], [3.074, 3.544, 5.348], [0.002, 3.549, 5.355], [-3.084, 3.56, 7.232], [3.081, 3.539, 7.236], [-0.002, 3.546, 7.243], [-1.541, 6.224, 7.254], [-4.608, 6.212, 7.262], [-1.56, 2.649, 7.822], [-0.004, 5.328, 7.848], [1.544, 2.665, 7.865], [-3.062, 5.325, 7.883], [0.006, 0.01, 7.886], [-1.596, 2.631, 9.688], [-0.023, 5.279, 9.74], [1.5, 2.685, 9.772], [-3.034, 5.318, 9.805], [0.038, 0.035, 9.808], [-0.081, 3.513, 10.331], [-4.546, 6.23, 10.42], [-3.094, 3.513, 10.419], [3.075, 3.558, 10.45], [-1.504, 6.262, 10.443], [2.752, 1.919, 12.225], [-1.06, 2.786, 12.313], [0.069, 6.416, 12.286], [1.286, 4.094, 13.098], [0.357, 0.649, 13.127], [-2.229, 5.035, 13.155], [3.106, 3.68, 14.597], [-4.063, 5.469, 14.632], [-0.454, 4.585, 14.648], [0.802, 2.36, 15.427], [-1.76, 6.804, 15.418], [-2.775, 3.248, 15.412], [-2.268, 5.024, 17.512], [1.322, 4.129, 17.509], [0.289, 0.581, 17.51], [-0.98, 2.802, 17.504], [2.6, 1.911, 17.504], [0.043, 6.353, 17.5], [-0.473, 4.582, 19.599], [3.111, 3.691, 19.603], [-4.066, 5.464, 19.601], [-2.78, 3.248, 20.372], [0.806, 2.359, 20.369], [-1.754, 6.797, 20.37], [-0.986, 2.802, 21.905], [2.603, 1.914, 21.898], [0.042, 6.356, 21.905], [1.32, 4.131, 22.65], [0.299, 0.582, 22.652], [-2.261, 5.027, 22.654], [-2.782, 3.246, 24.761], [0.804, 2.36, 24.763], [-1.747, 6.801, 24.766], [3.107, 3.684, 24.755], [-4.057, 5.473, 24.754], [-0.467, 4.574, 24.75]]}}], "notes_on_the_results": {"notes": ["the search could add or remove atoms at the chemical potentials given, as if from a reservoir, and the interface energy includes what that gained; had the two crystals been their only source, with pure elements left over, the same cells would give 2.11 J/m², or less if those elements reacted in turn"]}, "run_times": ["structure search with the learned potential PET-MAD (138 atoms): 722 s on 16 vCPUs (AMD EPYC).", "r²SCAN relaxation in our DFT code (138 atoms): 469 s on 16 vCPUs (Intel Xeon).", "r²SCAN single point in our DFT code (138 atoms): 382 s on 16 vCPUs (AMD EPYC)."]}